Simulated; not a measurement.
{"formula": "K3Cu3P2", "space_group": "R-3m", "property": "electric field gradients and quadrupole couplings", "method": {"name": "r²SCAN", "program": "dft", "known_error": "In our tests on 74 crystals, 83 quadrupole couplings of various elements lay typically 10% from the measured ones, and within 25% four times in five, though small ones can be far off."}, "notes": ["The gradients are for atoms at rest. Vzz is the tensor's principal value of largest size. A coupling is the size of eQVzz/h, for the isotope's tabulated quadrupole moment Q (Stone, IAEA, INDC(NDS)-0833, 2021). A site's number counts its element's sites in the structure's order.", "The remaining notes are on the crystal's structure and ground state.", "The gap in r²SCAN is typically 20 to 30% too narrow, by our tests."], "values": {"sites": {"K1": {"Vzz_1e21_V_per_m2": -1.43, "asymmetry": 0.0, "isotope": "39K", "quadrupole_coupling_size_MHz": 2.09, "highest_NQR_line_MHz": 1.04}, "K2": {"Vzz_1e21_V_per_m2": 0.83, "asymmetry": 0.0, "isotope": "39K", "quadrupole_coupling_size_MHz": 1.21, "highest_NQR_line_MHz": 0.606}, "Cu": {"Vzz_1e21_V_per_m2": -9.95, "asymmetry": 0.1, "Vzz_axis": "towards a neighbouring P", "isotope": "63Cu", "quadrupole_coupling_size_MHz": 52.9, "highest_NQR_line_MHz": 26.5}, "P": {"Vzz_1e21_V_per_m2": -0.22, "asymmetry": 0.0}}}, "structure": {"cell": {"a": 5.674, "c": 19.913}, "sites": [["K", "3a", 0, 0, 0], ["K", "6c", 0, 0, 0.4084], ["Cu", "9d", 0.5, 0, 0.5], ["P", "6c", 0, 0, 0.243]], "relaxed_in": "r²SCAN", "starting_structure": "a measured one from the Crystallography Open Database"}, "ground_state": {"method": "r²SCAN", "program": "dft", "energy_above_hull_meV_per_atom": 0, "magnetic_order": "none"}, "notes_on_the_results": {"notes": ["Among the atoms of Cu, Vzz lies along 3 different directions.", "By Löwdin's projections, Cu's d orbitals hold 9.80 electrons, and dxy + dx²−y² − (dxz + dyz)/2 − dz² is +0.13, with z along the axis of Vzz. These counts move charge from anions to cations, so they compare only between sites with like neighbours, and to about 0.03 electron. A positive imbalance makes Vzz more positive, but uneven p orbitals, which aren't counted, often outweigh it."]}, "run_times": {"this_property": ["r²SCAN single point with electric field gradients (8 atoms, 245 k-points): 6 s on 4 vCPUs (AMD EPYC).", "r²SCAN single point (8 atoms, 245 k-points): 10 s on 4 vCPUs (AMD EPYC).", "Together these used 64 vCPU-seconds."]}}